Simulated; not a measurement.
{"formula": "ZnCN2", "space_group": "R-3m", "property": "lattice thermal conductivity", "of": {"temperature_K": 600}, "method": {"name": "the phonons' Boltzmann equation with three-phonon, four-phonon and isotope scattering, and wave-like tunnelling between branches, on forces from r²SCAN", "program": "The DFT code, phono3py 4.13 and FourPhonon 1.3, with our own scripts for the force constants", "known_error": "In our tests near 300 K, some in PBEsol, crystals that were too anharmonic for this method or had imaginary modes came out at 0.3 to 4 times the measured value."}, "notes": ["The crystal is taken as perfectly ordered, and any mixing of its elements on one kind of site, as in a solid solution, would usually lower the conductivity, and greatly if their masses differ widely.", "Wavevectors q are in the reciprocal axes of the conventional cell.", "The remaining notes are on the crystal's structure and ground state.", "The gap in r²SCAN is typically 20 to 30% too narrow, by our tests."], "caution": "Some of these results are doubtful; see the notes after them.", "structure": {"cell": {"a": 3.238, "c": 14.001}, "sites": [["Zn", "3a", 0, 0, 0], ["C", "3b", 0, 0, 0.5], ["N", "6c", 0, 0, 0.4125]], "relaxed_in": "r²SCAN", "starting_structure": "a calculated one from the Open Quantum Materials Database"}, "values": {"conductivity_W_per_m_K": null}, "ground_state": {"method": "r²SCAN", "program": "dft", "energy_above_hull_meV_per_atom": 52, "magnetic_order": "none"}, "notes_on_the_results": {"notes": ["The conductivity isn't settled, since at 600 K the calculated widths of its phonons are on average 15.8% of their frequencies, counting none as over 100%, and we trust this perturbation theory only up to 8%. The fitted force constants give no imaginary phonon.", "The solution itself came to 2.75 W/(m K), as a mean over directions. That and the figures below may be far off, and count as no values. In our tests, crystals that were too anharmonic mostly came out at 0.4 to 0.9 times their measured conductivities, but CuI at 4 times. The force constants were fitted to the forces in 108 randomly displaced supercells, with Born charges found by perturbation theory with r²SCAN.", "By direction, the solution came to 1.94 W/(m K) in the plane of a and b, and 4.36 along c.", "The heat capacity is 3.27 MJ/(m³ K). In displacements as large as classical thermal motion's, the cubic forces are 23% of the harmonic ones. The strongest bonds set that figure, which says little of a loosely held atom. Over all the modes, most of which carry little heat, the phonons' widths are on average 15.8% of their frequencies. Four-phonon collisions make 31% of the scattering of those that carry the heat.", "Half of the heat is carried by phonons below 81 cm⁻¹, and nine tenths below 266, in a spectrum that reaches 2243 and whose widest gap runs from 1331 to 1985. Half is carried by free paths of over 4.5 nm, in modes that hold 1.0% of the heat capacity. Half is carried by phonons that are faster than 4.1 km/s, and half by those that live longer than 1.1 ps. These medians follow whichever modes still carry the heat, so more scattering can raise them. Those figures are of the mean over directions. In the worst one, half of the heat is carried by modes that hold 1.7% of the heat capacity, and the carriers' velocities have a median component that way of 2.3 km/s, and their lifetimes a median of 0.62 ps. In the best, those are 0.17%, 5.0 km/s and 1.7 ps.", "By frequency, in steps of 50 cm⁻¹ from zero, the shares of the heat are 31, 29, 14, 8, 6, 4 and 3%, with 5% above 350. By branch, counted from the lowest at each wavevector, the first 6 carry 19, 30, 29, 4, 6 and 3%, and the other 6 together 8%.", "These are the 8 modes with the largest shares of the heat on this mesh of 4,335 wavevectors, each with its number of equivalent wavevectors, its frequency, speed and lifetime, and their joint share: branch 3 at q = (0, 0, 1/5), ×2, 47 cm⁻¹, 9.7 km/s, 14 ps, 4.0%; branch 2 at q = (0, 2/17, 1/5), ×6, 48 cm⁻¹, 6.6 km/s, 9.4 ps, 3.4%; branch 3 at q = (1/17, 0, 1/5), ×6, 54 cm⁻¹, 7.2 km/s, 5.7 ps, 3.4%; branch 2 at q = (1/17, 1/17, 1/5), ×12, 46 cm⁻¹, 5.3 km/s, 6.4 ps, 3.2%; branch 3 at q = (1/17, 0, 0), ×6, 43 cm⁻¹, 6.1 km/s, 6.1 ps, 3.2%; branch 3 at q = (0, 1/17, 1/5), ×6, 53 cm⁻¹, 7.2 km/s, 5.5 ps, 3.1%; branch 1 at q = (1/17, 0, 0), ×6, 10 cm⁻¹, 1.9 km/s, 40 ps, 2.1%; branch 2 at q = (0, 1/17, 1/5), ×6, 38 cm⁻¹, 4.4 km/s, 8.1 ps, 1.8%. The modes nearest Γ also stand for the longer waves that the mesh misses, so their shares, and those of the lowest frequencies, depend on the mesh. The four-phonon rates are sampled at random, so the lifetime and share of a mode that is scattered mostly that way can be far off.", "It would be 60% higher without four-phonon scattering, the same with one isotope of each element, and the same by relaxation times. Tunnelling between modes gives 30% of it, or 0.83 W/(m K), which is left out of the shares of the heat above. Our own correction for the longest sound waves, which phono3py's mesh samples poorly, gives 6% of the conductivity. In grains of 100 nm, whose walls scatter every phonon, it is 2.46 W/(m K), or 89% as much. Of the heat in those grains, tunnelling aside, half is carried below 93 cm⁻¹ and nine tenths below 284, and the lowest three branches carry 75%. With the bulk crystal's tunnelling, the conductivity within such a grain is 1.80 W/(m K) along a, 1.80 along b and 3.79 along c. Tunnelling isn't calculated again for the mean values without four-phonon scattering, with one isotope of each element and in grains, but is held at 0.83 W/(m K).", "By the fitted force constants, the lowest optical mode at Γ is 179 cm⁻¹, moving the atoms mostly perpendicular to c, with 39% of its kinetic energy on N, 38% on Zn and 23% on C; and the lowest mode of the waves that double the cell, at q = (0, 0, 3/2), is 44 cm⁻¹, moving the atoms mostly perpendicular to c, with 72% of its kinetic energy on Zn and 28% on N.", "At 600 K its phonons are strongly damped. Heat then also shifts their frequencies, which is left out, and can change the value by a third or more.", "A separate calculation of its harmonic spectrum, by frozen waves, found no imaginary mode at its own wavevectors.", "The remaining notes are on the crystal's structure and ground state.", "The crystal lies 52 meV per atom above another structure of this formula, a measured one (COD 2011885) in space group I-42d."]}, "run_times": {"this_property": ["Drawing of randomly displaced supercells: 1 s on 4 vCPUs (Intel Xeon).", "r²SCAN single point, 112 runs: from 4 s (16 atoms, 18 k-points) to 18 s (28 atoms, 18 k-points) on 4 vCPUs (AMD EPYC), summing to 19 min.", "r²SCAN DFPT permittivity and Born charges with their ground state (4 atoms, 196 k-points, further k-points of its own for the field's response): 9 s on 4 vCPUs (AMD EPYC).", "phono3py and FourPhonon, phonon Boltzmann transport with three-phonon scattering and randomly sampled four-phonon processes, after a fit of force constants to given forces (4 atoms, 4,335 three-phonon q-points): 4.1 min on 16 vCPUs (Intel Xeon).", "Together these used 2.4 vCPU-hours."]}}